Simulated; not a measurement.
{"formula": "La2PtSe", "space_group": "P6_3/mmc", "property": "Bader charges", "method": {"name": "r²SCAN+rVV10, with Bader's analysis of the density", "program": "our DFT code", "known_error": "In our tests on over 100 crystals, our DFT code's and VASP's mean charges of an element differed by 0.01 e in the median, and by about 0.3 e at most, in perchlorates, where our DFT code's match a calculation with all the electrons."}, "notes": ["A Bader charge is not an oxidation state: in a salt it's usually smaller, and in an alloy it also counts how the atoms share the space.", "Our own script averages the atoms' charges, and gives any maximum of the density on a bond between two like atoms of a non-metal or metalloid to those atoms.", "Electrons between the atoms, as in an electride, count as an atom's unless the density has a maximum there.", "The values leave out spin–orbit coupling."], "structure": {"cell": {"a": 4.161, "c": 15.168}, "sites": [["La", "4f", "1/3", "2/3", 0.613], ["Pt", "2a", 0, 0, 0], ["Se", "2c", "1/3", "2/3", 0.25]], "relaxed_in": "r²SCAN+rVV10", "starting_structure": "a calculated one from the Alexandria database"}, "values": {"mean_charges_e": {"La": 1.59, "Pt": -1.83, "Se": -1.36}, "mean_basin_volumes_Å3": {"La": 22.8, "Pt": 33.5, "Se": 34.7}}, "ground_state": {"method": "r²SCAN+rVV10", "program": "our DFT code", "energy_above_hull_meV_per_atom": 92, "magnetic_order": "none"}, "run_times": {"this_property": ["Our DFT code, r²SCAN+rVV10 single point with Bader charges (8 atoms, 576 k-points): 35 s on 4 vCPUs (Intel Xeon)."]}}